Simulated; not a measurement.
{"formula": "MgNbRh2", "space_group": "I4/mmm", "property": "relaxed structure and formation energy", "method": {"name": "r²SCAN", "program": "dft", "known_error": "On alloys and other crystals with few anions or none in our tests, it missed measured formation enthalpies by 0.05 eV per atom and volumes by 1.5% on average. Its competing phases and elements may have used any of our builds. Put on one zero, their energies agreed within 0.13 meV per atom in nine of ten, but about one magnetic run in fifty ended in another state."}, "notes": ["A learned potential took the relaxation's first steps, and DFT finished it. No distortion of lower symmetry was looked for, except any that an order of spins or orbitals brings, so the crystal may be unstable against one.", "The hull is built from a list of measured and predicted phases of these elements, in the same method. Most of those were relaxed by a learned potential and then loosely by DFT, which in a few left the potential's cell as it was.", "In our tests the cohesive energies of 22 transition metals missed by 0.4 eV per atom on average, and a compound carries its elements' errors in proportion.", "The states at the Fermi level are averaged over about 0.1 eV.", "The formation energy is relative to hcp Mg, bcc Nb and fcc Rh."], "caution": "Some of these results are doubtful; see the notes after them.", "values": {"formation_energy_eV_per_atom": -0.553, "energy_above_hull_meV_per_atom": 13, "cohesive_energy_eV_per_atom": 5.31, "band_gap_eV": 0.0, "states_at_fermi_level_per_eV_per_atom": 0.36, "unenhanced_sommerfeld_coefficient_mJ_per_K2_per_mol_of_atoms": 0.85, "density_g_per_cm3": 8.77, "volume_Å3_per_atom": 15.29, "magnetic_order": "none", "dimensions_of_bonding": 3, "is_polar": false, "nearest_neighbours_Å": {"Mg–Rh": 2.72, "Nb–Rh": 2.72}, "neighbours": {"Mg": "8 Rh at 2.72 Å and 4 Nb at 3.00 Å", "Nb": "8 Rh at 2.72 Å and 4 Mg at 3.00 Å", "Rh": "4 Mg at 2.72 Å, 4 Nb at 2.72 Å and 4 Rh at 3.00 Å"}, "lowest_mixture_of_other_formulas": [{"formula": "Mg2NbRh3", "space_group": "P-3m1", "share_of_atoms": 0.75, "formation_energy_eV_per_atom": -0.604, "structure_is_by_analogy": true}, {"formula": "NbRh", "space_group": "P4/mmm", "share_of_atoms": 0.25, "formation_energy_eV_per_atom": -0.452, "structure_is_from": "the Materials Project"}], "energy_above_that_mixture_meV_per_atom": 13}, "structure": {"cell": {"a": 4.249, "c": 6.775}, "sites": [["Mg", "2a", 0, 0, 0], ["Nb", "2b", 0, 0, 0.5], ["Rh", "4d", 0, 0.5, 0.25]], "relaxed_in": "r²SCAN", "before_relaxation": {"source": "a calculated one from the Open Quantum Materials Database", "space_group": "I4/mmm", "cell": {"a": 4.274, "c": 6.807}, "sites": [["Mg", "2a", 0, 0, 0], ["Nb", "2b", 0, 0, 0.5], ["Rh", "4d", 0, 0.5, 0.25]]}}, "notes_on_the_results": {"notes": ["Learned potentials relaxed some other structures of this formula and put them higher, and DFT didn't calculate them, so one may still be lower. The nearest is in space group Fm-3m, and is estimated to lie about 15 meV per atom higher.", "The relaxed crystal is itself among the listed phases, one from OQMD.", "No lower state came from starting with parallel or opposed spins. The first, coarse run had moments, which died in the relaxation."]}, "run_times": {"relaxation_and_ground_state": ["The learned potential PET-MAD, first guess at the structure, which DFT may not use (4 atoms): 11 s on 4 vCPUs (Intel Xeon).", "r²SCAN single point, 8 runs: from 5 s (4 atoms, 144 k-points, spin-polarised) to 20 s (8 atoms, 300 k-points, spin-polarised, light settings) on 4 vCPUs (AMD EPYC), summing to 79 s.", "r²SCAN relaxation, 2 runs (4 atoms, 600 k-points, spin-polarised, 6 steps): 16 to 17 s each on 4 vCPUs (AMD EPYC).", "r²SCAN relaxation (4 atoms, 3,456 k-points, 5 steps): 10 s on 16 vCPUs (AMD EPYC).", "r²SCAN single point with band energies (4 atoms, 9×9×9 k-mesh, bands at 301 k-points): 8 s on 4 vCPUs (AMD EPYC).", "Together these used 11 vCPU-minutes."]}}